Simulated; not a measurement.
{"formula": "TmWO4Cl", "space_group": "P-1", "property": "infrared spectrum", "method": {"name": "r²SCAN, from the harmonic vibrations at Γ and the Born charges", "program": "our DFT code", "known_error": "In our tests of r²SCAN on 200 measured infrared and Raman lines of 41 crystals, half of the frequencies were within 1.6% and nine in ten within 7%, soft ones worst, but no intensity was compared with a measurement; none of those tests used our PAW files with 4f in the core."}, "notes": ["By symmetry, the optical modes are 21Ag, seen in Raman spectra alone; and 18Au, seen in infrared spectra alone.", "Only a few kinds of bond are examined in naming a mode's motion, so it may also stretch others.", "The lines are at their harmonic, transverse frequencies. Stability away from Γ wasn't calculated. Intensities are areas, averaged over directions and for a mole of the formula as it's written. A relative one has the largest as 100, and is null where symmetry forbids the line. Only the main shares of the kinetic energy are given.", "The values leave out spin–orbit coupling.", "The remaining notes are on the crystal's structure and ground state.", "Tm is calculated as trivalent, with its 4f electrons held in the core, so their moment and levels are left out. Its PAW file is pslibrary's, regenerated with an added f projector that was set by agreement with VASP.", "Tm's empty 4f level may really lie below the conduction band, and narrow the gap.", "The gap in r²SCAN is usually too narrow, unless a real 4f level lies inside it.", "The ground state's values with spin–orbit coupling are our DFT code's without it, plus the changes that VASP finds in r²SCAN, since our DFT code can't add it with our PAW files that hold 4f electrons in the core."], "caution": "Some of these results are doubtful; see the notes after them.", "structure": {"cell": {"a": 5.904, "b": 6.513, "c": 6.859, "alpha": 73.71, "beta": 76.99, "gamma": 70.55}, "sites": [["Tm", "2i", 0.2419, 0.2024, 0.3687], ["W", "2i", 0.3817, 0.3553, 0.7646], ["O", "2i", 0.092, 0.5194, 0.6991], ["O", "2i", 0.3581, 0.2526, 0.0321], ["O", "2i", 0.4195, 0.4752, 0.3108], ["O", "2i", 0.4759, 0.1288, 0.631], ["Cl", "2i", -0.0005, 0.031, 0.7303]], "relaxed_in": "r²SCAN", "starting_structure": "a calculated one from the Materials Project"}, "values": {"infrared_active_lines": 18, "strongest_line_cm-1": 911, "its_intensity_km_per_mol": 1270, "total_intensity_km_per_mol": 4928, "highest_polar_longitudinal_frequency_cm-1": 1010, "lines": [{"frequency_cm-1": 59, "symmetry": "Ag", "relative_intensity": null, "raman_active": true, "kinetic_energy": "Cl 41%, Tm 27%, O 20%"}, {"frequency_cm-1": 78, "symmetry": "Ag", "relative_intensity": null, "raman_active": true, "kinetic_energy": "W 62%, O 26%", "motion": "shifts WO₄ groups"}, {"frequency_cm-1": 85, "symmetry": "Au", "relative_intensity": 1, "raman_active": false, "kinetic_energy": "Cl 65%, O 20%"}, {"frequency_cm-1": 87, "symmetry": "Ag", "relative_intensity": null, "raman_active": true, "kinetic_energy": "Tm 40%, Cl 38%, O 16%"}, {"frequency_cm-1": 93, "symmetry": "Ag", "relative_intensity": null, "raman_active": true, "kinetic_energy": "W 39%, O 38%"}, {"frequency_cm-1": 101, "symmetry": "Ag", "relative_intensity": null, "raman_active": true, "kinetic_energy": "Tm 40%, W 34%, O 19%"}, {"frequency_cm-1": 115, "symmetry": "Ag", "relative_intensity": null, "raman_active": true, "kinetic_energy": "O 42%, Tm 33%"}, {"frequency_cm-1": 121, "symmetry": "Au", "relative_intensity": 3, "raman_active": false, "kinetic_energy": "O 30%, Tm 27%, W 22%"}, {"frequency_cm-1": 128, "symmetry": "Au", "relative_intensity": 5, "raman_active": false, "kinetic_energy": "Cl 34%, Tm 31%, W 19%"}, {"frequency_cm-1": 148, "symmetry": "Ag", "relative_intensity": null, "raman_active": true, "kinetic_energy": "Tm 52%, O 26%"}, {"frequency_cm-1": 153, "symmetry": "Au", "relative_intensity": 9, "raman_active": false, "kinetic_energy": "Tm 49%, W 21%, Cl 18%"}, {"frequency_cm-1": 167, "symmetry": "Au", "relative_intensity": 8, "raman_active": false, "kinetic_energy": "O 53%, Tm 26%"}, {"frequency_cm-1": 169, "symmetry": "Ag", "relative_intensity": null, "raman_active": true, "kinetic_energy": "Tm 51%, W 33%"}, {"frequency_cm-1": 183, "symmetry": "Au", "relative_intensity": 14, "raman_active": false, "kinetic_energy": "Tm 39%, Cl 28%, O 24%"}, {"frequency_cm-1": 201, "symmetry": "Ag", "relative_intensity": null, "raman_active": true, "kinetic_energy": "Cl 50%, O 35%"}, {"frequency_cm-1": 201, "symmetry": "Au", "relative_intensity": 10, "raman_active": false, "kinetic_energy": "Cl 68%, O 20%"}, {"frequency_cm-1": 217, "symmetry": "Ag", "relative_intensity": null, "raman_active": true, "kinetic_energy": "O 68%", "motion": "turns WO₄ groups"}, {"frequency_cm-1": 226, "symmetry": "Au", "relative_intensity": 3, "raman_active": false, "kinetic_energy": "O 86%", "motion": "turns WO₄ groups"}, {"frequency_cm-1": 226, "symmetry": "Ag", "relative_intensity": null, "raman_active": true, "kinetic_energy": "O 45%, Cl 34%"}, {"frequency_cm-1": 231, "symmetry": "Ag", "relative_intensity": null, "raman_active": true, "kinetic_energy": "Cl 70%, O 21%"}, {"frequency_cm-1": 232, "symmetry": "Au", "relative_intensity": 2, "raman_active": false, "kinetic_energy": "O 76%", "motion": "turns WO₄ groups"}, {"frequency_cm-1": 270, "symmetry": "Au", "relative_intensity": 4, "raman_active": false, "kinetic_energy": "O 88%", "motion": "bends WO₄ groups"}, {"frequency_cm-1": 298, "symmetry": "Au", "relative_intensity": 4, "raman_active": false, "kinetic_energy": "O 92%", "motion": "bends WO₄ groups"}, {"frequency_cm-1": 299, "symmetry": "Ag", "relative_intensity": null, "raman_active": true, "kinetic_energy": "O 90%", "motion": "bends WO₄ groups"}, {"frequency_cm-1": 325, "symmetry": "Ag", "relative_intensity": null, "raman_active": true, "kinetic_energy": "O 95%", "motion": "bends WO₄ groups"}, {"frequency_cm-1": 330, "symmetry": "Au", "relative_intensity": 4, "raman_active": false, "kinetic_energy": "O 90%", "motion": "bends WO₄ groups"}, {"frequency_cm-1": 343, "symmetry": "Ag", "relative_intensity": null, "raman_active": true, "kinetic_energy": "O 93%", "motion": "bends WO₄ groups"}, {"frequency_cm-1": 359, "symmetry": "Au", "relative_intensity": 2, "raman_active": false, "kinetic_energy": "O 90%", "motion": "bends WO₄ groups"}, {"frequency_cm-1": 373, "symmetry": "Ag", "relative_intensity": null, "raman_active": true, "kinetic_energy": "O 94%", "motion": "bends WO₄ groups"}, {"frequency_cm-1": 413, "symmetry": "Ag", "relative_intensity": null, "raman_active": true, "kinetic_energy": "O 95%", "motion": "bends WO₄ groups"}, {"frequency_cm-1": 423, "symmetry": "Au", "relative_intensity": 12, "raman_active": false, "kinetic_energy": "O 92%", "motion": "bends WO₄ groups"}, {"frequency_cm-1": 751, "symmetry": "Au", "relative_intensity": 100, "raman_active": false, "kinetic_energy": "O 88%", "motion": "stretches W–O antisymmetrically"}, {"frequency_cm-1": 803, "symmetry": "Ag", "relative_intensity": null, "raman_active": true, "kinetic_energy": "O 90%", "motion": "stretches W–O antisymmetrically"}, {"frequency_cm-1": 840, "symmetry": "Ag", "relative_intensity": null, "raman_active": true, "kinetic_energy": "O 89%", "motion": "stretches W–O antisymmetrically"}, {"frequency_cm-1": 843, "symmetry": "Au", "relative_intensity": 98, "raman_active": false, "kinetic_energy": "O 89%", "motion": "stretches W–O antisymmetrically"}, {"frequency_cm-1": 868, "symmetry": "Ag", "relative_intensity": null, "raman_active": true, "kinetic_energy": "O 89%", "motion": "stretches W–O antisymmetrically"}, {"frequency_cm-1": 911, "symmetry": "Au", "relative_intensity": 100, "raman_active": false, "kinetic_energy": "O 91%", "motion": "stretches W–O antisymmetrically"}, {"frequency_cm-1": 995, "symmetry": "Au", "relative_intensity": 10, "raman_active": false, "kinetic_energy": "O 99%", "motion": "stretches W–O symmetrically"}, {"frequency_cm-1": 1003, "symmetry": "Ag", "relative_intensity": null, "raman_active": true, "kinetic_energy": "O 100%", "motion": "stretches W–O symmetrically"}]}, "ground_state": {"method": "r²SCAN", "program": "our DFT code", "energy_above_hull_meV_per_atom": 0, "magnetic_order_without_4f_moments": "none"}, "notes_on_the_results": {"notes": ["The second strongest line, at 751 cm⁻¹, is 100% as strong as the strongest, so a small error could make them change places.", "The Born charges, as means over directions and each element's atoms, are 4.48 for Tm, 4.41 for W, −1.92 for O and −1.19 for Cl. A line's dipole needn't follow from the mean Born charges, since their principal values run from −4.08 to −0.71 for O and from −1.66 to −0.80 for Cl."]}, "run_times": {"this_property": ["Our DFT code, r²SCAN DFPT Γ-point phonons, permittivity and Born charges with their ground state (14 atoms, 48 k-points, 4×4×4 k-mesh for the field's response in a reduced basis, 288-point k-mesh for the sum of the electric susceptibility): 7.3 min on 16 vCPUs (AMD EPYC)."]}}